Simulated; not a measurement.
{"formula": "WS2", "space_group": "P6_3/mmc", "property": "point defect", "of": {"defect": "P on S's site"}, "method": {"name": "HSE06 supercell at one k-point, with the atoms held where r²SCAN+rVV10 left them after a search in PBEsol, and corrected for its size", "program": "VASP 6.6.1, with our DFT code for the band gap and the permittivities, and pydefect 0.10.1 for the correction", "known_error": "Only two deep acceptors' levels were checked, which were 0.06 and 0.13 eV deeper than measured."}, "notes": ["Charges from +1 to −1 were calculated, in a supercell of 54 atoms whose images lie 9.5 Å apart. There, at one mean-value k-point, away from Γ, VASP relaxed six defect structures with PBEsol, and then, with r²SCAN+rVV10, the best at each charge that the defect held. A relaxation stops, often at its first step in the second functional, once it is predicted to gain under 4 meV more in the first or 8 meV in the second, and that gain is counted. One that runs out of steps may have up to 50 meV left. The size correction (after Kumagai and Oba) uses a static permittivity of 5.2 to 13.2 by axis.", "Only the nearest neighbours are listed, so longer bonds may be left out.", "The remaining notes are on the crystal's structure and ground state.", "A crystal with this formula and space group has been made, but this one began from another, predicted structure, and needn't have the same arrangement of atoms.", "The gap in r²SCAN+rVV10 is typically 20 to 30% too narrow, by our tests."], "caution": "Some of these results are doubtful; see the notes after them.", "structure": {"cell": {"a": 3.173, "c": 12.623}, "sites": [["W", "2b", 0, 0, 0.25], ["S", "4f", "1/3", "2/3", 0.1263]], "relaxed_in": "r²SCAN+rVV10", "starting_structure": "a calculated one from the Open Quantum Materials Database"}, "values": {"host_band_gap_eV": 1.66, "stable_charges": [0, -1], "transition_levels": [{"charges": "0/-1", "above_valence_band_eV": null, "below_conduction_band_eV": null}]}, "ground_state": {"method": "r²SCAN+rVV10", "program": "our DFT code", "energy_above_hull_meV_per_atom": 6, "magnetic_order": "none"}, "notes_on_the_results": {"notes": ["VASP then ran HSE06 on three of the defect's structures and on the perfect cell, with the atoms held. Those are the states that were stable in r²SCAN or might become so, and the hybrid hasn't tested any other charge. The valence-band top is the perfect cell's highest level, moved by r²SCAN's step from its k-point to the true top, and the gap of 1.7 eV is HSE06's by our DFT code. These values leave out spin–orbit coupling, which narrows the ground state's gap by 0.06 eV.", "A carrier is widely spread in the hybrid. In so small a cell its exchange with itself and the size correction then make its level too deep, so that isn't settled. In our tests such acceptors came out 0.15 to 0.35 eV deeper than measured.", "As the Fermi level rises through the gap, the defect's charge goes from 0 to −1. (0/−1) isn't settled, and came out 0.28 eV above the valence-band top and 1.38 eV below the conduction-band bottom. No positive state was found to be stable in the gap (though the crossing (+1/0) lies only 0.07 eV inside the valence band).", "Counting from the valence-band top, the study from r²SCAN+rVV10's energies, in the same gap, has (0/−1) shallow, about 0.1 eV from the valence-band top by a hydrogen-like model.", "At a charge of −1, it has 3 W at 2.45 Å, where S had 3 W at 2.41 Å. At a charge of 0, with one unpaired electron, it has 3 W at 2.42 Å, where S had 3 W at 2.41 Å.", "At a charge of 0 a carrier has a wide orbital, which in so small a cell gains up to 0.13 eV too much by exchange with itself, so it may be bound that much less.", "The remaining notes are on the crystal's structure and ground state.", "The crystal lies 6 meV per atom above another structure of this formula, a measured one (COD 9012191) in space group P6_3/mmc too but with its atoms arranged differently."]}, "run_times": {"this_property": ["Our DFT code, r²SCAN single point, 2 runs (6 atoms): 3 s (98 k-points) and 4 s (432 k-points) on 4 vCPUs (AMD EPYC).", "Our DFT code, r²SCAN single point with band energies, 4 runs (6 atoms): from 3 s (98 k-points, bands at 14 k-points) to 6 s (243 k-points, bands at 4 k-points) on 4 vCPUs (AMD EPYC), summing to 19 s.", "Our DFT code, HSE06 single point with band energies (6 atoms, 243 k-points, bands at 4 k-points): 52 s on 16 vCPUs (AMD EPYC).", "Our DFT code, r²SCAN DFPT Γ-point phonons, permittivity and Born charges with their ground state (6 atoms, 243 k-points, further k-points of its own for the field's response): 17 s on 16 vCPUs (AMD EPYC).", "pydefect, finite-size charge corrections, 8 runs: 2 to 3 s each on 4 vCPUs (AMD EPYC), summing to 21 s.", "Its runs, timed or not, include those on the perfect crystal, and the semilocal search for the defect's structures."]}}